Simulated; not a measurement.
{"formula": "LaAg4Al", "space_group": "Cmmm", "property": "relaxed structure and formation energy", "method": {"name": "r²SCAN", "program": "dft", "known_error": "On alloys and other crystals with few anions or none in our tests, it missed measured formation enthalpies by 0.05 eV per atom and volumes by 1.5% on average. Its competing phases and elements may have used one too. Put on one zero, their energies agreed within 0.13 meV per atom in nine of ten, but about one magnetic run in fifty ended in another state."}, "notes": ["A learned potential took the relaxation's first steps, and DFT finished it. No distortion of lower symmetry was looked for, except any that an order of spins or orbitals brings, so the crystal may be unstable against one.", "The hull is built from a list of measured and predicted phases of these elements, in the same method. Most of those were relaxed by a learned potential and then loosely by DFT, which in a few left the potential's cell as it was.", "In our tests the cohesive energies of 22 transition metals missed by 0.4 eV per atom on average, and a compound carries its elements' errors in proportion.", "The states at the Fermi level are averaged over about 0.1 eV.", "A label such as Ag1 counts that element's sites, in the structure's order.", "The formation energy is relative to double hcp La, fcc Ag and fcc Al.", "Our list of phases has no other structure of this formula, so none was compared."], "structure": {"cell": {"a": 5.729, "b": 9.381, "c": 4.61}, "sites": [["La", "2a", 0, 0, 0], ["Ag", "4f", 0.25, 0.25, 0.5], ["Ag", "4i", 0, 0.3429, 0], ["Al", "2c", 0.5, 0, 0.5]], "relaxed_in": "r²SCAN", "before_relaxation": {"source": "a guess, made by putting other elements into another crystal's structure, and relaxing or resizing it with learned potentials", "space_group": "Cmmm", "cell": {"a": 5.706, "b": 9.414, "c": 4.567}, "sites": [["La", "2a", 0, 0, 0], ["Ag", "4f", 0.25, 0.25, 0.5], ["Ag", "4i", 0, 0.3421, 0], ["Al", "2c", 0.5, 0, 0.5]]}}, "values": {"formation_energy_eV_per_atom": -0.27, "energy_above_hull_meV_per_atom": 7, "cohesive_energy_eV_per_atom": 3.44, "band_gap_eV": 0.0, "states_at_fermi_level_per_eV_per_atom": 0.44, "unenhanced_sommerfeld_coefficient_mJ_per_K2_per_mol_of_atoms": 1.03, "density_g_per_cm3": 8.01, "volume_Å3_per_atom": 20.64, "magnetic_order": "none", "dimensions_of_bonding": 3, "is_polar": false, "nearest_neighbours_Å": {"Ag–Al": 2.74, "La–Ag": 3.22}, "neighbours": {"La": "14 Ag (6 at 3.22 and 8 at 3.59 Å) and 4 Al at 3.68 Å", "Ag1": "2 Al at 2.75 Å, 6 Ag (4 at 2.85 and 2 at 2.86 Å) and 4 La at 3.59 Å [distorted icosahedron]", "Ag2": "2 Al at 2.74 Å, 7 Ag (4 at 2.85, 1 at 2.95 and 2 at 3.35 Å) and 3 La at 3.22 Å", "Al": "8 Ag (4 at 2.74 and 4 at 2.75 Å) and 4 La at 3.68 Å [icosahedron]"}, "lowest_mixture_of_other_formulas": [{"formula": "LaAg3Al2", "space_group": "Cmmm", "share_of_atoms": 0.5, "formation_energy_eV_per_atom": -0.359, "structure_is_from": "the Materials Project"}, {"formula": "La14Ag51", "space_group": "P-6", "share_of_atoms": 0.387, "formation_energy_eV_per_atom": -0.253, "structure_is_from": "the Materials Project"}, {"formula": "Ag", "share_of_atoms": 0.113}], "energy_above_that_mixture_meV_per_atom": 7}, "notes_on_the_results": {"notes": ["The relaxed crystal is itself among the listed phases, one built by analogy with a form of LaCu₄Al.", "No lower state came from starting with parallel or opposed spins."]}, "run_times": {"relaxation_and_ground_state": ["The learned potential PET-MAD, first guess at the structure, which DFT may not use (6 atoms): 10 s on 4 vCPUs (Intel Xeon).", "r²SCAN single point, 11 runs: from 8 s (6 atoms, 240 k-points, light settings) to 27 s (12 atoms, 128 k-points, spin-polarised, light settings) on 4 vCPUs (AMD EPYC), summing to 3.0 min.", "r²SCAN single point, 2 runs (12 atoms, spin-polarised, light settings): 8 s (120 k-points) and 11 s (128 k-points) on 16 vCPUs (AMD EPYC).", "r²SCAN relaxation (6 atoms, 300 k-points, 5 steps): 17 s on 4 vCPUs (AMD EPYC).", "r²SCAN relaxation (6 atoms, 756 k-points, 5 steps): 12 s on 16 vCPUs (AMD EPYC).", "r²SCAN single point with band energies (6 atoms, 360 k-points, bands at 283 k-points): 9 s on 16 vCPUs (AMD EPYC).", "Together these used 24 vCPU-minutes."]}}